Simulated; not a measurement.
{"material": "Ni₂In with Cu on 2 of 16 Ni sites and Sb on 2 of 8 In sites", "family": "alloyed compounds of solder joints and wire bonds", "design": {"compound": "Ni2In", "pad_additive": "Cu", "pad_percent": 10, "solder_additive": "Sb", "solder_percent": 30}, "formula": "Ni7CuIn3Sb", "started_from": "a measured structure of the plain compound (source paper unknown; Crystallography Open Database 7063465)", "space_group_of_that_start": "P6_3/mmc", "method": "r²SCAN, at 0 K, with the cell and atoms relaxed and without spin–orbit coupling", "check_against_measurements": {"summary": "For plain compounds the change of volume passed its check against diffraction, where differences between two missed by 1.6 percentage points (root mean square, 106 crystals), or 2.1 for those of Fe and Co (19). So did an additive's effect on it in alloys without Fe or Co, missing by 0.8 in 10 series. The heat was compared with calorimetry on 52 crystals, and on 11 additions, whose effects it missed by 3.7 kJ for each mole of atoms, against a bar of 2.5, and the energy above rivals is unchecked.", "properties": {"change of volume": {"bar": "missed, with an error in an additive's effect of 1.01 percentage points in alloys with Fe or Co, the only ones that missed, against a bar of 1 and 1.7 for predicting no change", "least_change_taken_as_resolved": "2.2 percentage points"}, "heat of reaction": {"bar": "missed, with an error in a change of 11 kJ for each mole of atoms, against a bar of 8 and 27 for predicting no change", "least_change_taken_as_resolved": "11.1 kJ/mol of atoms"}}}, "warnings": "The compound is in the lowest of the ordered structures that were tried, which isn't always the one that is known, and it may form only when hot or under pressure. Most measured compounds of Cu, Ni, Fe and Co give out more heat than is calculated, so a positive heat needn't mean that one doesn't form. The rivals are the elements and a list of binary compounds, calculated in the same way, with no solid solutions or ternary compounds. Phonons aren't tested.", "volume_change_on_forming_from_the_solid_elements_percent": -16.15, "heat_of_formation_kJ_per_mole_of_atoms": -5.74, "energy_above_its_rivals_kJ_per_mole_of_atoms": 9.09, "rivals_lowest_mixture_by_shares_of_the_atoms": {"Ni": 0.25, "Cu": 0.083, "NiIn": 0.5, "NiSb": 0.167}, "largest_move_of_an_atom_on_relaxing_angstrom": 0.41, "largest_strain_of_the_cells_shape_percent": 11.0, "passes_the_test_of_stability": true, "test_of_stability": "On relaxing, no atom moves by over 0.6 Å and the cell's shape strains by at most 12%. The crystal also lies at most 5 kJ for each mole of atoms above its rivals, or, if the compound without additives already lies above its own rivals, at most 5 kJ more than that.", "volume_cubic_angstrom_per_atom": 13.659, "density_g_per_cm3": 9.529, "structure_before_relaxing": {"cell_angstrom": [[5.2104, -4.2604, 0.0], [5.2104, 4.2604, 0.0], [-5.2104, 0.0, 7.3793]], "symbols": ["Cu", "Ni", "Ni", "Ni", "In", "In", "Ni", "Ni", "Ni", "Ni", "In", "Sb", "Cu", "Ni", "Ni", "Ni", "Sb", "In", "Ni", "Ni", "Ni", "Ni", "In", "In"], "fractional_positions": [[0.75, 0.75, 0.0], [0.0, 0.0, 0.0], [0.04167, 0.04167, 0.33333], [0.95833, 0.45833, 0.16667], [0.29167, 0.29167, 0.33333], [0.70833, 0.20833, 0.16667], [0.25, 0.75, 0.5], [0.5, 0.0, 0.5], [0.54167, 0.04167, 0.83333], [0.45833, 0.45833, 0.66667], [0.79167, 0.29167, 0.83333], [0.20833, 0.20833, 0.66667], [0.25, 0.25, 0.0], [0.5, 0.5, 0.0], [0.54167, 0.54167, 0.33333], [0.45833, 0.95833, 0.16667], [0.79167, 0.79167, 0.33333], [0.20833, 0.70833, 0.16667], [0.75, 0.25, 0.5], [0.0, 0.5, 0.5], [0.04167, 0.54167, 0.83333], [0.95833, 0.95833, 0.66667], [0.29167, 0.79167, 0.83333], [0.70833, 0.70833, 0.66667]]}, "structure_after_relaxing": {"cell_angstrom": [[5.2448, -4.0315, -0.3903], [5.2448, 4.0315, -0.3903], [-5.7991, 0.0, 8.1834]], "symbols": ["Cu", "Ni", "Ni", "Ni", "In", "In", "Ni", "Ni", "Ni", "Ni", "In", "Sb", "Cu", "Ni", "Ni", "Ni", "Sb", "In", "Ni", "Ni", "Ni", "Ni", "In", "In"], "fractional_positions": [[0.74526, 0.74526, -0.0159], [0.0, 0.0, 0.0], [-0.00373, -0.00373, 0.32015], [0.98017, 0.51617, 0.17414], [0.27444, 0.27444, 0.33256], [0.73281, 0.22947, 0.15587], [0.25083, 0.74917, 0.5], [0.5, 0.0, 0.5], [0.48383, 0.01983, 0.82586], [0.47753, 0.47753, 0.66318], [0.77053, 0.26719, 0.84413], [0.21993, 0.21993, 0.64196], [0.25474, 0.25474, 0.0159], [0.5, 0.5, 0.0], [0.52247, 0.52247, 0.33682], [0.51617, 0.98017, 0.17414], [0.78007, 0.78007, 0.35804], [0.22947, 0.73281, 0.15587], [0.74917, 0.25083, 0.5], [0.0, 0.5, 0.5], [0.01983, 0.48383, 0.82586], [1.00373, 1.00373, 0.67985], [0.26719, 0.77053, 0.84413], [0.72556, 0.72556, 0.66744]]}, "additives_sites": "One ordered arrangement, the lowest that the learned potential PET-MAD found on relaxing candidates. It also gave the starting volume.", "run_times": ["search of arrangements with the learned potential PET-MAD (24 atoms): 57 s on 16 vCPUs (AMD EPYC).", "r²SCAN relaxation of the cell, 2 runs (24 atoms): 127 to 1,465 s each on 16 vCPUs (AMD EPYC, Intel Xeon).", "r²SCAN bands in the DFT code (24 atoms): 144 s on 16 vCPUs (Intel Xeon)."]}